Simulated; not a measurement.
{"formula": "CdICl2", "space_group": "P-1", "property": "band gap", "method": {"name": "HSE06, without phonons or spin–orbit coupling, but for the values that name the coupling", "program": "dft", "known_error": "In our tests on 31 oxides and halides of Zn, Cd, Ga, In, Ge, Sn or Sb, HSE06's gap was nearly always narrower than the measured one, by 0.55 eV on average."}, "notes": ["The change that spin–orbit coupling makes to the gap is from HSE06 made self-consistent with it.", "Coordinates of k are in the reciprocal axes of the conventional cell."], "values": {"band_gap_eV": 1.5, "gap_type": "indirect, but nearly direct", "valence_top_at": "zone-boundary point k = (0, 0.5, −0.5)", "conduction_bottom_at": "zone-boundary point k = (0, 0.5, 0)", "least_direct_gap_eV": 1.51, "least_direct_gap_at": "zone-boundary point k = (0, 0.5, 0)", "band_gap_with_spin_orbit_eV": 1.43, "gap_type_with_spin_orbit": "direct, or nearly so", "least_direct_gap_with_spin_orbit_eV": 1.43}, "structure": {"cell": {"a": 3.978, "b": 6.378, "c": 9.872, "alpha": 98.76, "beta": 94.35, "gamma": 90.06}, "sites": [["Cd", "2i", 0.2479, 0.2501, 0.0006], ["I", "2i", 0.11, 0.8034, 0.5114], ["Cl", "2i", 0.2246, 0.5506, 0.8512], ["Cl", "2i", 0.2803, 0.9471, 0.1474]], "relaxed_in": "r²SCAN+rVV10", "starting_structure": "a calculated one from the Alexandria database"}, "ground_state": {"method": "r²SCAN+rVV10", "program": "dft", "energy_above_hull_meV_per_atom": 61, "band_gap_eV": 0.79, "band_gap_with_spin_orbit_eV": 0.73, "magnetic_order": "none"}, "run_times": {"this_property": ["HSE06 single point with band energies, 2 runs (8 atoms): 6 s (20 k-points, bands at 2 k-points) and 13 s (72 k-points, bands at 5 k-points) on 16 vCPUs (AMD EPYC).", "HSE06+SOC single point with band energies (8 atoms, 20 k-points, bands at 2 k-points): 85 s on 16 vCPUs (Intel Xeon).", "Together these used 28 vCPU-minutes."]}}